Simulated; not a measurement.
{"formula": "Cr2CoRh", "space_group": "Pmmm", "property": "altermagnetism and spin splitting", "method": {"name": "r²SCAN", "program": "dft", "known_error": "Its classing of a given order agreed with a second analysis for all 137 antiferromagnets in our tests, so it is as sure as the calculated order and structure."}, "notes": ["The remaining notes are on the crystal's structure and ground state.", "r²SCAN puts the magnetic metals Cr, Fe and Co too low in energy beside many of their compounds, so one that has been made can seem unstable, most of all where that element is among its competing phases.", "r²SCAN can give a metal moments that are too large, or that the real one lacks, and can choose the wrong order.", "r²SCAN's large moments on Cr made several metals' volumes over 5% too large in our tests."], "caution": "The crystal's structure or ground state is in some doubt; see the notes after the results.", "structure": {"cell": {"a": 2.718, "b": 3.544, "c": 5.371}, "sites": [["Cr", "2q", 0, 0, 0.2393], ["Co", "1f", 0.5, 0.5, 0], ["Rh", "1h", 0.5, 0.5, 0.5]], "relaxed_in": "r²SCAN", "starting_structure": "a calculated one from the Alexandria database"}, "values": {"is_altermagnet": false, "largest_spin_moment_within_a_sphere_μB": 2.75}, "ground_state": {"method": "r²SCAN", "program": "dft", "energy_above_hull_meV_per_atom": 122, "magnetic_order": "antiferromagnetic"}, "notes_on_the_results": {"notes": ["In the calculated order, spins are opposed in all of the Cr–Cr pairs at 2.57 Å and in half of the Co–Cr pairs at 2.58 Å. The real crystal's pattern can be another.", "It isn't an altermagnet, since a translation takes one spin's atoms to the other's, which makes the two spins' bands the same at every k-point. None of the orders that were searched is one.", "The remaining notes are on the crystal's structure and ground state.", "In its magnetic order, a distortion strains the crystal by up to 1.3% and shifts atoms by up to 0.03 Å, which is averaged out in the structure that is given."]}}